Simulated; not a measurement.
{"formula": "NbNi2Zn", "space_group": "P4/mmm", "property": "relaxed structure and formation energy", "method": {"name": "r²SCAN", "program": "dft", "known_error": "On alloys and other crystals with few anions or none in our tests, it missed measured formation enthalpies by 0.05 eV per atom and volumes by 1.5% on average. Its competing phases and elements may have used any of our builds. Put on one zero, their energies agreed within 0.13 meV per atom in nine of ten, but about one magnetic run in fifty ended in another state."}, "notes": ["A learned potential took the relaxation's first steps, and DFT finished it. No distortion of lower symmetry was looked for, except any that an order of spins or orbitals brings, so the crystal may be unstable against one.", "The hull is built from a list of measured and predicted phases of these elements, in the same method. Most of those were relaxed by a learned potential and then loosely by DFT, which in a few left the potential's cell as it was.", "In our tests the cohesive energies of 22 transition metals missed by 0.4 eV per atom on average, and a compound carries its elements' errors in proportion.", "The states at the Fermi level are averaged over about 0.1 eV.", "The formation energy is relative to bcc Nb, ferromagnetic fcc Ni and hcp Zn."], "values": {"formation_energy_eV_per_atom": -0.219, "energy_above_hull_meV_per_atom": 46, "cohesive_energy_eV_per_atom": 4.52, "band_gap_eV": 0.0, "states_at_fermi_level_per_eV_per_atom": 0.56, "unenhanced_sommerfeld_coefficient_mJ_per_K2_per_mol_of_atoms": 1.31, "density_g_per_cm3": 8.94, "volume_Å3_per_atom": 12.81, "magnetic_order": "none", "dimensions_of_bonding": 3, "is_polar": false, "nearest_neighbours_Å": {"Ni–Zn": 2.48, "Nb–Ni": 2.69}, "neighbours": {"Nb": "8 Ni at 2.69 Å and 4 Nb at 2.74 Å [cuboctahedron]", "Ni": "4 Zn at 2.48 Å, 4 Nb at 2.69 Å and 4 Ni at 2.74 Å", "Zn": "8 Ni at 2.48 Å and 4 Zn at 2.74 Å [cuboctahedron]"}, "shortest_distances_of_other_pairs_Å": {"Nb–Zn": 3.42}, "lowest_mixture_of_other_formulas": [{"formula": "NbNi3", "space_group": "Pmmn", "share_of_atoms": 0.5, "formation_energy_eV_per_atom": -0.281, "structure_is_from": "the Materials Project"}, {"formula": "NbZn2", "space_group": "P6_3/mmc", "share_of_atoms": 0.3, "formation_energy_eV_per_atom": -0.232, "structure_is_from": "the Materials Project"}, {"formula": "NbNi5Zn2", "space_group": "I4/mmm", "share_of_atoms": 0.2, "formation_energy_eV_per_atom": -0.269, "structure_is_from": "Alexandria"}], "energy_above_that_mixture_meV_per_atom": 46}, "structure": {"cell": {"a": 2.735, "c": 6.847}, "sites": [["Nb", "1a", 0, 0, 0], ["Ni", "2h", 0.5, 0.5, 0.2722], ["Zn", "1b", 0, 0, 0.5]], "relaxed_in": "r²SCAN", "before_relaxation": {"source": "a calculated one from the Alexandria database", "space_group": "P4/mmm", "cell": {"a": 2.761, "c": 6.974}, "sites": [["Nb", "1a", 0, 0, 0], ["Ni", "2h", 0.5, 0.5, 0.2698], ["Zn", "1b", 0, 0, 0.5]]}}, "notes_on_the_results": {"notes": ["Another structure of this formula, one built by analogy with a form of NbCo₂Zn, in space group Fm-3m, lies 13 meV per atom below the crystal. That structure has a formation energy of −0.231 eV per atom and 12.9 Å³ per atom, and is listed with 4 atoms in its primitive cell. On its own mesh of k-points, that structure's gap is zero in r²SCAN.", "No lower state came from starting with parallel or opposed spins. The first, coarse run had moments, which died in the relaxation."]}, "run_times": {"relaxation_and_ground_state": ["The learned potential PET-OMat, first guess at the structure, which DFT may not use (4 atoms): 8 s on 4 vCPUs (AMD EPYC).", "r²SCAN single point, 11 runs: from 7 s (4 atoms, 600 k-points, light settings) to 20 s (8 atoms, 324 k-points, spin-polarised, light settings) on 4 vCPUs (Intel Xeon), summing to 2.5 min.", "r²SCAN relaxation, 2 runs (4 atoms, 726 k-points, spin-polarised): 23 s (7 steps) and 24 s (6 steps) on 4 vCPUs (Intel Xeon).", "r²SCAN relaxation (4 atoms, 4,046 k-points, 6 steps): 21 s on 16 vCPUs (Intel Xeon).", "r²SCAN single point with band energies (4 atoms, 784 k-points, bands at 355 k-points): 13 s on 4 vCPUs (Intel Xeon).", "Together these used 20 vCPU-minutes."]}}